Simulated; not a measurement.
{"molecule": "Se(OEt)", "what": "The cross section and rate for the ionisation of ethoxoselenium by electrons, with its polarisability, in the gas", "formula": "C2H5OSe", "ligands": {"OEt": "ethoxo"}, "about": "Each species is calculated as one molecule in vacuum, in its lowest form found. Molecules are chosen to fill series, and some have never been made.", "series": ["The ions of M(OEt), in the gas", "The ions of SeX, in the gas"], "method": {"structure": "The lowest form found of the neutral, a doublet, from starts that the learned potential OrbMol-v2 proposed. It was relaxed in ωB97X-D3(BJ), in PySCF.", "cross_section": "The binary-encounter-Bethe (BEB) model of Kim and Rudd (Phys. Rev. A 50, 3954), a formula with no fitted constant, on the binding and kinetic energies of Hartree–Fock orbitals from PySCF 2.15.1. Those are in def2-TZVP. The level with the largest share (95%) of the orbital that ωB97X-D3(BJ)'s ion lacks is moved to ωB97M-V's vertical ionisation energy, as is any that lies above that, and the others keep Hartree–Fock's energies, which are often too deep. The rates depend strongly on those levels, so they're rougher than the peak. It's the total over all the ions that a collision gives, but leaves out excitation followed by autoionisation. Orbitals of like energies are listed together. Atoms beyond Ne have that basis uncontracted, and SBKJC core potentials, after Huo and Kim (Chem. Phys. Lett. 319, 576). Ionisation from those cores is left out.", "on_G₀W₀'s_levels": "The same sum, on ωB97X-D3(BJ)'s orbitals in that basis, with their binding energies from PySCF's G₀W₀ (density-fitted, by analytic continuation), and with no level moved. Each estimates a band of the photoelectron spectrum, without spin–orbit coupling, though beyond about 20 eV a real band often breaks up into satellites. Levels that DFT puts deeper than 40 eV only keep DFT's energies, and are marked so. A level's make-up is Löwdin's, in the free atoms' orbitals. Each spin has levels of its own, which only roughly stand for the ion's multiplets.", "dipole_and_polarisability": "ωB97M-V without its VV10 term, in PySCF, with all electrons in x2c-TZVPPall and diffuse functions. The polarisability is the electronic part alone, from the dipole in small static fields."}, "checks_against_measurements": ["On 13 measured peak cross sections of main-group molecules (etchants, CO2 and halides of Si, Ga, Ge and Sn), BEB on Hartree–Fock's levels is off by a mean of 1.54 Å² (20.6%), and it misses the limits that were set beforehand (20% in values, 50% in their differences, and 85% of those with the right sign). Its mean signed error is -9.8%, and its largest is 3.71 Å². Its differences between related molecules are 38% off, and 10 of the 11 that are clearly not zero have the right sign. On those 13, BEB on G₀W₀'s levels is off by 22.7%, and misses the limits too. On 7 more (alcohols, oxides of nitrogen and C2H2), which are too few to judge, the two are off by 12.5% and 20.6%, or 16.1% and 19.5% with a rough value for SiMe4.", "The rates, and the cross sections away from the peak, aren't checked.", "On 240 measured photoelectron bands up to 20 eV, of 50 small closed-shell molecules with no metal (matched in order), G₀W₀ is off by a mean of 0.24 eV (1.6%) and at most 1.0 eV, which passes the limit of 3% that was set beforehand. On 58 measured first bands of closed shells, many with heavy atoms, G₀W₀ is off by a mean of 0.15 eV (1.3%) and at most 0.5 eV, which passes the limit of 3% that was set beforehand. Radicals' aren't checked.", "On 16 measured polarisabilities (of hydrides, halides, three metallocenes and OsO4), ωB97M-V is off by a mean of 0.31 Å³ (3.6%), which passes the limit of 6% that was set beforehand, as do its trends. It had no case like this one, so this counts as unchecked."], "vertical_ionisation_energy_eV": {"ωB97M-V": 8.77, "PBE0-D3(BJ)": 8.69, "r²SCAN-D4": 8.63, "B2GP-PLYP-D3(BJ)": 8.67, "CCSD(T)": 8.75}, "Hartree–Fock_orbitals_[binding_eV,kinetic_eV,electrons]": [[9.1, 20.1, 1, "moved to the ionisation energy"], [9.5, 20.6, 1], [10.6, 31.1, 1], [12.5, 49.5, 1], [13.0, 38.9, 2], [13.6, 38.4, 1], [14.7, 33.1, 3], [15.0, 35.4, 1], [15.9, 41.1, 1], [16.6, 44.8, 1], [17.2, 34.5, 1], [17.7, 40.1, 1], [17.8, 30.2, 2], [21.7, 32.0, 1], [22.5, 36.4, 1], [24.0, 31.7, 1], [25.2, 26.2, 1], [28.0, 37.4, 2], [37.3, 66.5, 2], [306.3, 435.9, 4], [560.3, 794.5, 2]], "BEB_cross_section_Å²": {"10 eV": 0.189, "12 eV": 0.7, "15 eV": 1.68, "20 eV": 3.86, "30 eV": 7.14, "50 eV": 9.9, "70 eV": 10.5, "100 eV": 10.2, "200 eV": 8.1, "500 eV": 4.75, "1000 eV": 2.88}, "its_peak": {"eV": 74, "Å²": 10.5}, "BEB_rate_coefficient_for_Maxwellian_electrons_m³_per_s": {"kT = 2 eV": {"value": 3.5e-16, "with_the_methods'_highest_and_lowest_ionisation_energies": [3.5e-16, 3.7e-16]}, "kT = 3 eV": {"value": 2.5e-15, "with_the_methods'_highest_and_lowest_ionisation_energies": [2.5e-15, 2.5e-15]}, "kT = 5 eV": {"value": 1.5e-14, "with_the_methods'_highest_and_lowest_ionisation_energies": [1.5e-14, 1.5e-14]}, "kT = 10 eV": {"value": 7.3e-14, "with_the_methods'_highest_and_lowest_ionisation_energies": [7.3e-14, 7.4e-14]}}, "on_G₀W₀'s_levels": {"G₀W₀_levels_[binding_eV,kinetic_eV,electrons,make-up]": [[8.8, 21.4, 1, "91% Se 4p"], [9.2, 21.8, 1, "91% Se 4p"], [9.5, 33.3, 1, "71% Se 4p, 25% O 2p"], [11.4, 48.2, 1, "54% O 2p, 21% C 2p"], [12.2, 41.6, 1, "32% O 2p, 27% H 1s"], [12.3, 40.7, 1, "31% H 1s, 29% O 2p"], [12.4, 41.4, 1, "33% C 2p, 32% O 2p"], [14.0, 34.6, 4, "43% C 2p, 30% H 1s"], [14.8, 40.2, 1, "49% C 2p, 30% O 2p"], [15.1, 43.4, 1, "39% O 2p, 39% C 2p"], [16.1, 37.2, 1, "36% C 2p, 29% O 2p"], [16.3, 39.7, 1, "36% O 2p, 36% C 2p"], [16.7, 28.6, 2, "52% C 2p, 22% H 1s"], [19.8, 35.5, 1, "23% Se 4s, 23% H 1s"], [20.2, 37.4, 1, "27% H 1s, 25% C 2s"], [21.9, 29.5, 2, "44% Se 4s"], [24.7, 37.6, 2, "49% C 2s, 22% H 1s"], [31.7, 66.2, 2, "64% O 2s"], [280.3, 435.5, 4, "99% C 1s", "DFT's"], [524.1, 793.9, 2, "100% O 1s", "DFT's"]], "BEB_cross_section_Å²": {"10 eV": 0.267, "12 eV": 0.873, "15 eV": 2.13, "20 eV": 4.64, "30 eV": 8.3, "50 eV": 11.2, "70 eV": 11.7, "100 eV": 11.3, "200 eV": 8.92, "500 eV": 5.2, "1000 eV": 3.14}, "its_peak": {"eV": 72, "Å²": 11.7}, "BEB_rate_coefficient_for_Maxwellian_electrons_m³_per_s": {"kT = 2 eV": 4.4e-16, "kT = 3 eV": 3.1e-15, "kT = 5 eV": 1.8e-14, "kT = 10 eV": 8.6e-14}, "agreement": "Its first level, at 8.77 eV, is within 1% of ωB97M-V's vertical ionisation energy without its spin–orbit shift. Its peak is 12% above that on Hartree–Fock's levels, and its rate at kT = 3 eV is 24% above theirs."}, "in_ωB97M-V": {"dipole_moment_D": 1.74, "mean_polarisability_Å³": 8.76}, "atoms_in_ωB97X-D3(BJ)_Å": "Se 0.000 0.000 0.000; C 2.032 -2.159 -1.602; C 2.000 -0.650 -1.734; O 0.657 -0.148 -1.625; H 3.053 -2.526 -1.739; H 1.390 -2.623 -2.353; H 1.689 -2.461 -0.609; H 2.627 -0.173 -0.975; H 2.338 -0.332 -2.723", "run_times": ["ωB97X-D3(BJ) relaxations of a neutral species, with its vibrations, and its single points in four functionals and with spin–orbit coupling, and its ions at that structure, its Hartree–Fock orbitals and its dipole in small fields, in PySCF (9 atoms): 484 s on 4 vCPUs (AMD EPYC).", "ωB97X-D3(BJ) single points of a neutral and its cation, with the neutral's Hartree–Fock orbitals and G0W0 levels, in PySCF (9 atoms): 77 s on 4 vCPUs (AMD EPYC)."]}